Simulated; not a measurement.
{"formula": "Ag3Ga(PO4)2", "space_group": "C2/m", "property": "effective masses", "method": {"name": "r²SCAN without spin–orbit coupling or phonons, as the bare bands' conductivity masses, averaged over each edge's carriers at 300 K", "program": "The DFT code and BoltzTraP2 26.3.1", "known_error": "We have no test on bands as narrow as its holes', whose masses depend strongly on the functional, and whose real carriers often hop as small polarons, while in our tests the electrons' masses of 12 semiconductors were 8% off HSE06's."}, "notes": ["A carrier's mass is the harmonic mean over directions.", "The distance to the next band is the least at one k-point, among the states within 0.1 eV of the edge.", "Coordinates of k are in the reciprocal axes of the conventional cell.", "The remaining notes are on the crystal's structure and ground state.", "r²SCAN puts Cu's and Ag's filled d levels too high, so such a compound's gap is typically 0.8 to 1.5 eV too narrow, and can close."], "values": {"electron_mass_mₑ": 0.51, "electron_masses_by_direction_mₑ": {"at 6° from [10−1]": 0.44, "at 14° from [101]": 0.48, "along b": 0.66}, "electron_density_of_states_mass_mₑ": 0.51, "effective_density_of_conduction_states_at_300_K_per_cm3": 9.1e+18, "conduction_bottom_at": "Γ", "distance_to_the_next_conduction_band_eV": 2.55, "hole_mass_mₑ": 4.1, "hole_masses_by_direction_mₑ": {"at 17° from the normal to the ab plane": 1.9, "at 17° from a": 7.8, "along b": 13}, "hole_density_of_states_mass_mₑ": 8.3, "effective_density_of_valence_states_at_300_K_per_cm3": 6e+20, "valence_top_at": "near k = (0, 0.6, 0.5)", "distance_to_the_next_valence_band_eV": 0.36}, "structure": {"cell": {"a": 8.454, "b": 5.277, "c": 7.443, "beta": 95.47}, "sites": [["Ag", "2a", 0, 0, 0], ["Ag", "4i", 0.3493, 0, 0.8403], ["Ga", "2c", 0, 0, 0.5], ["P", "4i", 0.3351, 0, 0.3042], ["O", "4i", 0.2215, 0, 0.4496], ["O", "4i", 0.2455, 0, 0.1132], ["O", "8j", 0.055, 0.2632, 0.6851]], "relaxed_in": "r²SCAN", "starting_structure": "a calculated one, made by putting other elements into a structure from the Materials Project or the Crystallography Open Database and relaxing it with the learned potential PET-OMat"}, "ground_state": {"method": "r²SCAN", "program": "dft", "energy_above_hull_meV_per_atom": 14, "magnetic_order": "none"}, "run_times": {"this_property": ["r²SCAN single point with band energies, 5 runs (14 atoms, 63 k-points): from 8 s (bands at 101 k-points) to 18 s (bands at 320 k-points) on 16 vCPUs (AMD EPYC), summing to 69 s.", "r²SCAN single point with band energies (14 atoms, 63 k-points, bands at 1 k-point): 7 s on 4 vCPUs (AMD EPYC).", "BoltzTraP2, band interpolation and Boltzmann transport (14 atoms, 3 bands, 586 irreducible k-points): 8 s on 4 vCPUs (AMD EPYC).", "Together these used 19 vCPU-minutes."]}}